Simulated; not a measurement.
{"formula": "Au2PbP2", "space_group": "Cmcm", "property": "orbital make-up of the electronic states", "method": {"name": "r²SCAN, with Löwdin's projections of the states", "program": "our DFT code", "known_error": "In our tests on 61 crystals, our DFT code and VASP agreed within 0.05 eV on a centre and 1 point on a share nine times in ten, but another choice of orbitals often changes a share by 10 to 60% of itself, and typically moves a centre by 0.1 eV, or by 0.3 for an early metal's d and 0.7 for a metal's p."}, "notes": ["Our DFT code projects the states on free atoms' orbitals, made orthogonal by Löwdin's method, and our own script averages over energy, so counts and shares are approximate.", "A shell's centre is the mean energy of the middle 80% of its filled states, over all its element's atoms, and its marks are the means around their 10% and 90% points. Its count includes its share of the bonds, so a formally empty shell has one too.", "Energies are from the Fermi level, and states are counted down to −12 eV, or −17 for Pb 6s, Pb 6p and P 3p. A shell may have gaps between its marks, so its centre is a mean and needn't be a level. Weight in a distant band can pull a mark far out, and the centre too.", "Densities of states are of both spins, and are converged to about 5%, except beside narrow peaks and in dips. Those at the Fermi level are averaged over about 0.1 eV, so beside a steep edge they take in its tail.", "The rest of the states lies in shells that aren't named, such as most elements' outer s, or in no orbital, as between the atoms. Most metals' empty p shells aren't projected on, so their neighbours' counts and shares take in part of that weight.", "These states are calculated without spin–orbit coupling, which would split Au 5d and Pb 6p."], "values": {"filled_shells": {"Au 5d": {"electrons_per_atom": 9.5, "centre_eV": -5.01, "lower_mark_eV": -6.8, "upper_mark_eV": -3.7}, "Pb 6s": {"electrons_per_atom": 1.9, "centre_eV": -8.32, "lower_mark_eV": -10.2, "upper_mark_eV": -3.4}, "Pb 6p": {"electrons_per_atom": 2.4, "centre_eV": -2.78, "lower_mark_eV": -7.2, "upper_mark_eV": -0.3}, "P 3p": {"electrons_per_atom": 3.5, "centre_eV": -5.29, "lower_mark_eV": -9.8, "upper_mark_eV": -2.2}}, "states_at_the_fermi_level_per_eV_per_atom": 0.34, "mean_states_per_eV_per_atom_in_ranges_from_the_fermi_level": {"−1.5 to 0 eV": 0.25, "−0.3 to 0 eV": 0.35, "0 to 0.3 eV": 0.31, "0 to 1.5 eV": 0.32}, "shares_at_the_fermi_level_percent": {"Pb 6p": 49, "P 3p": 19, "Au 5d": 10, "Pb 6s": 3, "the rest": 20}, "states_at_the_fermi_level_per_eV_per_atom_of_its_element": {"Au 5d": 0.087, "Pb 6s": 0.046, "Pb 6p": 0.84, "P 3p": 0.16}}, "structure": {"cell": {"a": 3.281, "b": 11.45, "c": 11.264}, "sites": [["Au", "4a", 0, 0, 0], ["Au", "4c", 0, 0.2232, 0.25], ["Pb", "4c", 0, 0.4758, 0.25], ["P", "8f", 0, 0.2014, 0.0436]], "relaxed_in": "r²SCAN", "starting_structure": "a measured one from the Crystallography Open Database"}, "ground_state": {"method": "r²SCAN", "program": "our DFT code", "energy_above_hull_meV_per_atom": 0, "magnetic_order": "none"}, "notes_on_the_results": {"notes": ["Within 1.5 eV of the Fermi level the density of states, per eV and atom and averaged over about 0.1 eV, is highest (0.39) at +1.40 eV. Within 1.5 eV of the Fermi level it is lowest (0.14) at −1.30 eV."]}, "run_times": {"this_property": ["Our DFT code, r²SCAN single point with density of states (10 atoms, 484 k-points, 2,646-point k-mesh for the density of states): 54 s on 16 vCPUs (AMD EPYC)."]}}